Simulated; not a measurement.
{"formula": "TlS2IO8", "space_group": "C2/m", "property": "refractive index and optical absorption", "method": {"name": "r²SCAN by independent particles, moved to HSE06's gap, without excitons, local fields, phonons or spin–orbit coupling", "program": "dft", "known_error": "In our tests on 54 crystals with direct gaps over 1.2 eV, it missed the refractive index measured below the gap by 3% on average, while Abbe numbers were about a quarter too high, and absorption near the edge was often only half the measured."}, "notes": ["If p, d or f levels of Tl and I form a band edge, spin–orbit coupling mixes them, which can brighten a weak or forbidden transition, though not one that parity forbids, and can shrink the spread between polarisations.", "The onsets share the error of HSE06's gap. In our tests on 150 semiconductors to which it gave 1 to 4 eV, HSE06 missed the measured gap by 0.3 eV on average, and was up to about 1 eV too narrow in ionic ones.", "In our tests on five halides of Tl or Pb, HSE06's gap with the coupling was 0.4 to 1.0 eV narrower than the measured one.", "Coordinates of k are in the reciprocal axes of the conventional cell.", "The remaining notes are on the crystal's structure and ground state.", "The gap in r²SCAN is typically 20 to 30% too narrow, by our tests."], "caution": "Some of these results are doubtful; see the notes after them.", "values": {"refractive_index_at_long_wavelengths": 1.8, "electronic_permittivity": 3.26, "refractive_index_at_589_nm": 1.85, "refractive_index_at_589_nm_by_polarisation": {"nearly perpendicular to the bc plane": 1.63, "along b": 1.94, "at 5° from c": 1.97}, "birefringence_at_long_wavelengths": 0.298, "birefringence_at_589_nm": 0.339, "abbe_number": 22, "onset_of_direct_absorption_at_1_per_μm_eV": 4.22, "onset_above_band_gap_eV": 0.23, "onset_of_direct_absorption_at_10_per_μm_eV": 4.38, "direct_absorption_at_589_nm_per_μm": 0, "efficiency_of_an_ideal_solar_cell_0.5_μm_thick_by_direct_absorption_percent": 0.0}, "structure": {"cell": {"a": 10.813, "b": 5.219, "c": 8.814, "beta": 121.21}, "sites": [["Tl", "2a", 0, 0, 0], ["S", "4i", 0.4065, 0, 0.234], ["I", "2c", 0, 0, 0.5], ["O", "4i", 0.2953, 0, 0.2776], ["O", "4i", 0.3635, 0, 0.0494], ["O", "8j", 0.009, 0.2696, 0.3222]], "relaxed_in": "r²SCAN", "starting_structure": "a calculated one from the Alexandria database"}, "ground_state": {"method": "r²SCAN", "program": "dft", "energy_above_hull_meV_per_atom": 15, "magnetic_order": "none"}, "notes_on_the_results": {"notes": ["Every transition is moved up by 0.93 eV, which makes the least direct gap 4.08 eV, as in HSE06. The band gap in HSE06 is 3.99 eV, and without phonons nothing is absorbed between the two.", "The transition across r²SCAN's least direct gap, at a point near k = (0.11, 0.51, 0.35), is weak: its Kane energy 2|p|²/m is 0.03 eV, as a mean over polarisations. The first transition at that point whose mean Kane energy is 1 eV or more lies 0.55 eV higher.", "Some polarisation reaches 1 per μm at 4.08 eV, and at 4.77 eV all of them do, a spread of 0.70 eV. The first polarisation lies at 21° from c and the last at 17° from a, 84° apart. In between, the strongest absorption falls back to 0.84 per μm, at 4.19 eV.", "Up to 11 eV, the mean ε₂, smoothed by 0.1 eV, has peaks of 3.3 at 4.7 eV, 2.4 at 6.6 eV, 2.8 at 7.6 eV and 3.7 at 8.5 eV.", "Spin–orbit coupling, which is left out, narrows the least direct gap by 0.06 eV, and may move the onsets by as much."]}, "run_times": {"this_property": ["HSE06 single point with band energies (12 atoms, 30 k-points, bands at 7 k-points): 14 s on 16 vCPUs (AMD EPYC).", "r²SCAN single point with independent-particle optics (12 atoms, 100 k-points, 88 bands, k·p interpolation between the k-points): 45 s on 4 vCPUs (Intel Xeon).", "r²SCAN single point with independent-particle optics (12 atoms, 100 k-points, 1 k-point for the optics, 22 empty bands): 13 s on 4 vCPUs (AMD EPYC).", "Together these used 7.6 vCPU-minutes."]}}